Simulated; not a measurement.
{"formula": "Mn2FeI6", "space_group": "C2/m", "property": "magnetic ground state among collinear orders", "method": {"name": "r²SCAN+U+rVV10 (U = 1.7 eV on Mn and 2.5 eV on Fe)", "program": "dft", "known_error": "On oxides and halides with a U in our tests, it told rightly whether a magnet has a net moment or is an antiferromagnet in 158 of 184, missed measured ordered moments by 0.3 μB on average, and gave an order to 10 of 11 that really have none. Its competing phases and elements may have used any of our builds. Put on one zero, their energies agreed within 0.13 meV per atom in nine of ten, but about one magnetic run in fifty ended in another state."}, "notes": ["The moments are spins alone, and a site's is that within a sphere whose radius is about 0.4 of its atom's shortest bond.", "A label such as I1 counts that element's sites, in the structure's order.", "The values with spin–orbit coupling rest on a further run, with no atom moved and the spins started along c. All the others leave it out.", "In our tests on five chlorides and bromides, the gap in r²SCAN with a U was up to 1.5 eV too narrow.", "With spin–orbit coupling a gap in r²SCAN+U+rVV10 is usually too narrow, so it needn't be nearer the real one than the gap without.", "With a U, an order of the d orbitals can distort a crystal far more than it really does."], "caution": "Some of these results are doubtful; see the notes after them.", "structure": {"cell": {"a": 7.095, "b": 12.411, "c": 6.83, "beta": 90.18}, "sites": [["Mn", "4g", 0, 0.3314, 0], ["Fe", "2a", 0, 0, 0], ["I", "4i", 0.327, 0, 0.2406], ["I", "8j", 0.1644, 0.1647, 0.7571]], "relaxed_in": "r²SCAN+U+rVV10 (U = 1.7 eV on Mn and 2.5 eV on Fe)", "starting_structure": "a calculated one from the Alexandria database"}, "values": {"magnetic_order": "antiferromagnetic", "kind_of_order_is_decided_in_this_method": true, "net_moment_μB_per_formula_unit": 0.0, "site_moments_μB": {"Mn": [4.62, -4.62], "Fe": [3.65, -3.65], "I1": [0.07, -0.07]}, "with_spin_orbit": {"sizes_of_spin_moments_μB": {"Mn": 4.61, "Fe": 3.65}}, "without_it_on_the_same_k_points": {"sizes_of_spin_moments_μB": {"Mn": 4.62, "Fe": 3.65}}, "list_of_orders": [{"order": "the ground state's order (spins opposed in all of the Mn–Mn pairs at 4.10 Å, 1/3 of the Fe–Mn pairs at 4.12 Å, half of the Mn–Mn pairs at 4.13 Å and all at 6.83 Å)", "energy_meV_per_magnetic_atom": -1.8}, {"order": "spins opposed in none of the Mn–Mn pairs at 4.10 Å, none of the Fe–Mn pairs at 4.12 Å, none of the Mn–Mn pairs at 4.13 Å and all at 6.83 Å", "energy_meV_per_magnetic_atom": -1.6}, {"order": "spins opposed in none of the Mn–Mn pairs at 4.10 Å, all of the Fe–Mn pairs at 4.12 Å, none of the Mn–Mn pairs at 4.13 Å and all at 6.83 Å", "energy_meV_per_magnetic_atom": -1.6}, {"order": "Fe opposed to Mn (spins opposed in none of the Mn–Mn pairs at 4.10 Å, all of the Fe–Mn pairs at 4.12 Å, none of the Mn–Mn pairs at 4.13 Å and none at 6.83 Å)", "energy_meV_per_magnetic_atom": -1.1}, {"order": "parallel spins", "energy_meV_per_magnetic_atom": 0}]}, "ground_state": {"method": "r²SCAN+U+rVV10", "program": "dft", "energy_above_hull_meV_per_atom": 1}, "notes_on_the_results": {"notes": ["By their coarse meshes of k-points, the list's energies can be several meV off.", "The crystal's structure is within 0.1 Å of space group P-31m.", "The crystal's relaxation began in space group P-31m with 9 atoms in the primitive cell, and didn't keep that symmetry.", "Spins are opposed in all of the Mn–Mn pairs at 4.08 Å and in 1/3 of the Fe–Mn pairs at 4.12 Å.", "This is the lowest state found from 19 collinear starts. The list's distances and energies, per Mn or Fe atom, are from rougher runs with fewer k-points, on the structure relaxed from parallel spins. With the two compared states relaxed and with the full k-points, this state lies 2.4 meV per Mn or Fe atom below parallel spins. The list leaves out further states, from −1.4 up.", "The electrons with a U may settle in several states, and this is the lowest that a search found in this cell. The orbitals with a U have less symmetry than the starting structure, and the atoms were free to follow. A run that starts from free atoms' orbitals, with high parallel spins, ends instead in a metal. That lies 83 meV per atom above the lowest state that a search of the orbitals finds, with both on a starting guess that a learned potential had relaxed and DFT hadn't.", "The ground state's band edges weren't searched for again with spin–orbit coupling, so its gap with that may be too wide."]}}